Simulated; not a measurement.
{"formula": "Ca4Mn2O7", "space_group": "Cmce", "property": "electric field gradients and quadrupole couplings", "method": {"name": "r²SCAN+U (U = 1.7 eV on Mn)", "program": "dft", "known_error": "In our tests on 74 crystals, none a known magnet or with a U, 83 quadrupole couplings lay typically 10% from the measured ones, but small ones can be far off, and in four salts with nearly degenerate d orbitals Fe's Mössbauer splittings were mostly 1.6 to 3 times too large."}, "notes": ["The gradients are for atoms at rest. Vzz is the tensor's principal value of largest size. A coupling is the size of eQVzz/h, for the isotope's tabulated quadrupole moment Q (Stone, IAEA, INDC(NDS)-0833, 2021). A site's number counts its element's sites in the structure's order.", "The gradients are those of the magnetic state, whose order, uneven filling of the orbitals or slight distortion can give a site a gradient or an asymmetry that the structure's symmetry forbids. Where it makes a site's atoms differ, the largest is given. An NQR line leaves out the hyperfine field of that order, which would split it.", "The remaining notes are on the crystal's structure and ground state.", "In our tests on oxides, the gap in r²SCAN with a U missed measured ones by 0.5 eV on average, and was about as often too wide as too narrow.", "r²SCAN+U can choose the wrong magnetic order, or give one to a crystal that really has none."], "caution": "Some of these results are doubtful; see the notes after them.", "structure": {"cell": {"a": 12.224, "b": 5.266, "c": 10.055}, "sites": [["Ca", "16g", 0.1516, 0.2128, 0.1246], ["Mn", "8f", 0, 0.2297, 0.376], ["O", "4a", 0, 0, 0], ["O", "8f", 0, 0.0853, 0.6998], ["O", "16g", 0.1604, 0.2297, 0.3809]], "relaxed_in": "r²SCAN+U (U = 1.7 eV on Mn)", "starting_structure": "a calculated one from the Materials Project"}, "values": {"sites": {"Ca": {"Vzz_1e21_V_per_m2": -3.96, "asymmetry": 0.5, "isotope": "43Ca", "quadrupole_coupling_size_MHz": 3.91, "highest_NQR_line_MHz": 0.816}, "Mn": {"Vzz_1e21_V_per_m2": -2.64, "asymmetry": 0.83, "Vzz_axis": "towards a neighbouring O", "isotope": "55Mn", "quadrupole_coupling_size_MHz": 21.1, "highest_NQR_line_MHz": 5.73}, "O1": {"Vzz_1e21_V_per_m2": 6.54, "asymmetry": 0.52, "isotope": "17O", "quadrupole_coupling_size_MHz": 4.05, "highest_NQR_line_MHz": 1.16}, "O2": {"Vzz_1e21_V_per_m2": 5.65, "asymmetry": 0.75, "isotope": "17O", "quadrupole_coupling_size_MHz": 3.5, "highest_NQR_line_MHz": 0.963}, "O3": {"Vzz_1e21_V_per_m2": 3.94, "asymmetry": 0.29, "isotope": "17O", "quadrupole_coupling_size_MHz": 2.44, "highest_NQR_line_MHz": 0.719}}}, "ground_state": {"method": "r²SCAN+U", "program": "dft", "energy_above_hull_meV_per_atom": 28, "magnetic_order": "antiferromagnetic"}, "notes_on_the_results": {"notes": ["By Löwdin's projections, Mn's d orbitals hold 5.11 electrons, and dxy + dx²−y² − (dxz + dyz)/2 − dz² is +0.16, with z along the axis of Vzz. These counts move charge from anions to cations, so they compare only between sites with like neighbours, and to about 0.03 electron. A positive imbalance makes Vzz more positive, but uneven p orbitals, which aren't counted, often outweigh it.", "Where the asymmetry is near 1, Vzz's sign and axis say little.", "The remaining notes are on the crystal's structure and ground state.", "The electrons with a U may settle in several states, and this is the lowest that a search found in this cell."]}, "run_times": {"this_property": ["r²SCAN+U single point with electric field gradients (26 atoms, 108 k-points, spin-polarised): 46 s on 16 vCPUs (AMD EPYC).", "r²SCAN+U single point (26 atoms, 108 k-points, spin-polarised): 64 s on 16 vCPUs (AMD EPYC).", "Together these used 29 vCPU-minutes."]}}